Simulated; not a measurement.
{"fragment": "Si2H6", "formula": "Si2H6", "covered_by": "(Cp)*, 3 in the cell, or 1.9 a nm²", "abbreviations": {"Cp": "cyclopentadienyl, C5H5"}, "face": "NiSi(111)", "about": "Part of a network of reactions for the thermal atomic layer deposition of NiSi on itself. The slab was cut from the crystal at rev-vdW-DF2's lattice (a = 5.156, b = 3.364, c = 5.600 Å), and is 8.2 Å thick, with its lowest 57% of atoms held and Ni and Si outermost. In rev-vdW-DF2 it had the lowest surface energy, by only 1 to 3%, of 39 endings of 9 low-index faces that aren't polar, each in its smallest cell, at chemical potentials midway between those of the film's equilibria with its two neighbouring solids. In rev-vdW-DF2's tests of this slab with Cl, CO and an adatom, a finer k-mesh than the energies' moved an energy of adsorption by up to 0.01 eV (0.8%), a wider cell (where the site was the same) by 0.009 eV (0.7%), and more held layers by 0.03 eV (2.3%), where the percentages are of those energies' mean size.", "method": "Plane-wave PAW DFT in our DFT code. rev-vdW-DF2 made the structures and vibrations, from starts that learned potentials proposed, and r²SCAN+rVV10, optB88-vdW and RPBE are single points on those structures. optB88-vdW is close kin to rev-vdW-DF2, so their agreement shows little. RPBE has no dispersion, so it binds large fragments too weakly, to the slab and to each other. A star marks what is adsorbed. Energies are electronic, with no zero-point energy unless they say so. PET-MAD ran with D3 dispersion. The slab is Ni56Si64, with its lowest 68 atoms held, in a cell of 1.54 nm² by 27.5 Å, with a dipole correction. Its k-mesh is 2×2 shifted for structures and 3×3 shifted for energies, which are extrapolated from a Gaussian smearing of 0.2 eV. Each energy had a search for lower electronic states. rev-vdW-DF2's also tested for a magnet, and the other methods have spin only where it found one. In a bond or a structure the slab's atoms are marked (s) and the layer's (l), and z is from the slab's highest atom under the layer alone. Atoms count as bonded within 1.22 times the sum of their covalent radii plus 0.1 Å, and hollows of different stacking aren't told apart. Wavenumbers are with the slab held still, so by the reduced mass the stretch of a bond to one of its atoms is too low, by up to about half where that atom is much the lighter. The layer is held still too, so the stretch of a heavy atom's bond to one of its light atoms can be several times too low. The layer's copies are spectators, and whatever the equation names is added to them. Every structure has that same count, which stay whole on the slab but are arranged anew, and its energy is taken against the layer alone, as its own search arranged it, which needn't be the lowest way. What is added can squeeze the spectators into the rest of a small cell, which can cost more than on a wide face at this coverage. Only a metal atom that is added, bare or in a complex, may bond to spectators, and not if one of its ligands is their like. Any other bond to one counts as another species, and so as another step. Whether such a layer would form, or last at a process's temperature, isn't tested here.", "the_layer_alone_in_rev-vdW-DF2": {"copies_by_their_bonds": {"C to 1 Si (×3)": 3}}, "known_errors": ["Against 9 binding energies of H, O and small molecules on Ru, Rh and Ir, derived from measurements, the mean absolute error was 0.33 eV (29% of the mean size) in rev-vdW-DF2, 0.49 (43%) in r²SCAN+rVV10, 0.33 (29%) in optB88-vdW and 0.29 (25%) in RPBE. In rev-vdW-DF2, all of them were too strong. RPBE's error is mostly that of NH₃ and two alkanes, which it binds too weakly or not at all. In rev-vdW-DF2, 7 differences between them of over 0.2 eV (0.61 on average) were 25% off, and 100% had the right sign. So rev-vdW-DF2 missed our pass mark (0.2 eV and 25%, with differences under 50% off and 85% right in sign). Trends between faces are barely tested. No measured case had a halogen, a precursor or a large ligand, or was on Mo or a compound.", "That check is of clean faces. Among spectators only two values were checked, water's binding among O on Ru and CO's barrier to burning among O on Rh (with 0.44 of a layer, against the measured 0.5), and the mean absolute error was 0.18 eV (20% of the mean size) in rev-vdW-DF2, 0.33 (37%) in r²SCAN+rVV10, 0.18 (21%) in optB88-vdW and 0.27 (30%) in RPBE. These are too few for a pass.", "A lower arrangement may exist. A fragment that is no step's reactant has seldom had such a start.", "Of 161 random states and tops on covered faces, a search twice as long from another seed found one lower by over 0.1 eV for 29 (18%), by 1.12 eV at most, and only a higher one for 25. It found one for 1 of the 2 that had none.", "In 14 random cases with no spin in the narrower cells, VASP's r²SCAN+rVV10 gave the saddles' heights over their two ends within 0.008 eV of this program's on average (1.0% of their mean size), and 0.04 eV at worst."], "search": "The learned potential PET-MAD relaxed 112 starts, and then 64 changes to the lowest. The starts brought the free molecule down onto the layer or into a hole in it, or took its poses from the clean face, so a lower form may lie behind a barrier. Another learned potential relaxed the lowest again. DFT relaxed 5 of the proposed structures.", "reaction": "Si2H6(g) → Si2H6*", "its_energy_eV": {"covered": {"rev-vdW-DF2": -0.47, "r²SCAN+rVV10": -0.47, "optB88-vdW": -0.58, "RPBE": 0.24, "range": "0.82 eV, 186% of their mean size (0.11 eV without RPBE)", "signs": "differ, but only by RPBE's"}, "clean": {"rev-vdW-DF2": -0.45, "r²SCAN+rVV10": -0.6, "optB88-vdW": -0.31, "RPBE": 0.38}}, "rise_from_the_clean_face_eV": {"rev-vdW-DF2": -0.02, "r²SCAN+rVV10": 0.13, "optB88-vdW": -0.27, "RPBE": -0.13, "range": "0.40 eV, 291% of their mean size (0.40 eV without RPBE)", "signs": "differ"}, "entrance": "PET-MAD pressed the molecule through the layer onto the slab and lifted it off in several ways, and DFT relaxed only the highest point of the lowest one or two, with the height of its centre held and springs that keep its bonds from stretching far, which can raise it. A point whose layer then moved by over 0.8 Å is passed over, so the easiest way in may be lower. It lay 4.9 Å from the slab, and at -0.16 eV against the free molecule in rev-vdW-DF2. So no clear barrier over the gas was seen, but the potential may hide one further in.", "in_rev-vdW-DF2": {"bonded": "it lies clear of the slab", "bonded_on_the_clean_face": "Si to 2 Ni and 1 Si; H to 1 Ni (×2)", "bonds_to_the_slab_Å": "none, and the nearest contact is 2.92 Å", "own_bonds_Å": {"Si1–H2": 1.5, "Si1–H3": 1.5, "Si1–H4": 1.49, "Si1–Si5": 2.35, "Si5–H6": 1.5, "Si5–H7": 1.5, "Si5–H8": 1.5}, "bader_charge_e": -0.06, "bader_charges_e": {"Si1": 1.93, "H2": -0.65, "H3": -0.65, "H4": -0.65, "Si5": 1.92, "H6": -0.65, "H7": -0.65, "H8": -0.65}, "work_function_eV": {"the_layer_alone": 3.72, "with_it": 3.82}, "wavenumbers_cm-1": "35 44 58 67 82 105 125 377 406 425 565 595 802 877 891 895 911 913 2106 2116 2123 2145 2147 2164", "to_the_nearest_spectators_Å": ["H3–H(l) 2.23", "H4–H(l) 2.43", "Si1–H(l) 3.66"], "structure_Å": "Si1 0.00 0.00 3.59; H2 0.07 -0.30 5.06; H3 1.40 0.22 3.12; H4 -0.55 -1.20 2.89; Si5 -1.34 1.91 3.27; H6 -1.34 2.71 4.54; H7 -2.75 1.52 2.97; H8 -0.85 2.81 2.18; H(l) 2.82 1.72 2.26; H(l) -1.52 -3.36 2.39; H(l) 2.59 -2.09 2.07"}, "notes": ["Some of the clean face's values are from a cell of another width.", "Si2H6* is bound differently on the clean face (Si to 2 Ni and 1 Si; H to 1 Ni (×2)), so the two faces' values are of unlike states."], "doubts": ["Some of these results are doubtful; see the notes after them."], "notes_on_the_results": {"doubts": ["In rev-vdW-DF2 3 of 5 starts of Si2H6* on the clean face didn't stay as they were. The lowest of those became SiH3SiH2* + H*, 0.91 eV below the given state, which may be short-lived."]}, "run_times": ["a search for a fragment's layers with the learned potential PET-MAD (200 atoms): 3,803 s on 16 vCPUs (AMD EPYC).", "anneals by molecular dynamics, and relaxations with a learned potential, and not DFT (150 atoms): 98 s on one shared H100.", "relaxations with a learned potential, and not DFT, 2 runs (150 to 158 atoms): 2 to 3 s each on one shared H100.", "rev-vdW-DF2 relaxation of a slab in our DFT code, 9 runs (150 to 158 atoms): 101 to 1,250 s each on 16 vCPUs (AMD EPYC, Intel Xeon).", "rev-vdW-DF2 single point on a slab in our DFT code, with a search for lower electronic states, 6 runs (150 to 158 atoms): 87 to 957 s each on 16 vCPUs (AMD EPYC, Intel Xeon).", "a search for a fragment's poses with the learned potential PET-MAD (128 atoms): 842 s on 16 vCPUs (Intel Xeon).", "a search for a fragment's poses among spectators with the learned potential PET-MAD (158 atoms): 2,236 s on 16 vCPUs (AMD EPYC).", "r²SCAN+rVV10 single point on a slab in our DFT code, with a search for lower electronic states, 4 runs (150 to 158 atoms): 307 to 633 s each on 16 vCPUs (AMD EPYC, Intel Xeon).", "optB88-vdW single point on a slab in our DFT code, with a search for lower electronic states, 4 runs (150 to 158 atoms): 88 to 286 s each on 16 vCPUs (AMD EPYC, Intel Xeon).", "RPBE single point on a slab in our DFT code, with a search for lower electronic states, 4 runs (150 to 158 atoms): 64 to 236 s each on 16 vCPUs (AMD EPYC, Intel Xeon).", "rev-vdW-DF2 force constants of an adsorbate by finite differences in our DFT code, 2 runs (158 atoms): 1,287 to 2,209 s each on 16 vCPUs (Intel Xeon).", "rev-vdW-DF2 relaxation with a molecule's height held in our DFT code, with the learned potential PET-MAD choosing the steps, 2 runs (158 atoms): 165 to 188 s each on 16 vCPUs (AMD EPYC, Intel Xeon).", "a run of our DFT code that needed more memory (158 atoms): 598 s on 16 vCPUs (AMD EPYC).", "rev-vdW-DF2 single point on a slab in our DFT code, with a search for lower electronic states (158 atoms): 1,133 s on 32 vCPUs (Intel Xeon)."]}